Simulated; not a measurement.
{"formula": "AlN", "space_group": "P6_3mc", "property": "a dopant's or impurity's charge states, levels and formation energy", "of": {"defect": "interstitial Ni"}, "series": ["Guests between the atoms in AlN (P6_3mc)", "Ni between the atoms in different crystals"], "results": {"r²SCAN": {"method": {"name": "r²SCAN supercell at one k-point, searched from several starting structures in PBEsol, corrected for its size, and set against HSE06's band edges, with the energies of the states that are stable or nearly so from a larger supercell of 156 atoms", "program": "VASP 6.6.1 for the supercells and the alignment of the band edges, and our DFT code for the host's permittivities, gap in HSE06 and competing phases, with our own scripts for the search, the relaxations and the size correction", "known_error": "As it's run here, against 10 measured levels of interstitials (all in Si or Ge), this method was 0.08 eV off on average, or 7% of the gap (18% at worst), where guessing mid-gap is 27% off. Any that it didn't find in the gap (2) count as at its edge. That passed our mark. The tests of the method as it's run here weren't blind: the calculation, and our rules for which values count, were refined after results on those cases had been seen, though nothing was fitted to them. Formation energies were checked only for 8 interstitial 3d metals in Si, and were 0.43 eV (16%) from measured ones on average, and mostly too low.", "formation_energies": "They are VASP's, all raised by 0.03 eV, which is our DFT code's difference from it on single points at a charge of 0, each with its own elements. That is because VASP's PAW files here are lighter."}, "values": {"host_band_gap_in_HSE06_eV": 5.6, "stable_charges": [2, 1, 0, -2], "further_charges_may_be_stable": true, "transition_levels": [{"charges": "+2/+1", "above_valence_band_eV": 2.02, "below_conduction_band_eV": 3.58}, {"charges": "+1/0", "above_valence_band_eV": 2.71, "below_conduction_band_eV": 2.89}, {"charges": "0/-2", "above_valence_band_eV": 5.53, "below_conduction_band_eV": 0.07}], "formation_energy_with_fermi_level_at_valence_band_top_eV": {"+3": 0.95, "+2": 0.65, "+1": 2.67, "0": 5.38, "-1": 10.93, "-2": 16.44}, "formation_energy_with_fermi_level_in_mid_gap_eV": 5.38, "growth_for_these_energies": {"favours_the_defect": "most", "chemical_potentials_from_elements_at_0_K_eV": {"Ni": 0.0}, "in_equilibrium_with": ["elemental Ni"]}, "unpaired_electrons": {"+2": 2, "+1": 1, "0": 0, "-2": 0}, "capture_of_a_carrier": {"charge_before": 1, "captures": "electron", "zero_phonon_line_eV": 2.89, "relaxation_energy_eV": 0.83, "mean_phonon_energy_meV": 73, "huang_rhys_factor": 11.4, "classical_barrier_to_nonradiative_capture_eV": 1.26, "emission_peak_if_radiative_eV": 2.05, "emission_width_at_300_K_eV": 0.62}}, "bader_charges": {"method": "Bader's partition of r²SCAN's density in our DFT code, on VASP's structures and spins, in units of e. They are usually much smaller than formal charges.", "by_the_cell's_charge": {"+2": {"guest": 0.73, "nearest_neighbours": [{"element": "Al", "count": 3, "mean_charge": 2.5, "in_the_perfect_crystal": 2.5}, {"element": "N", "count": 6, "mean_charge": -2.35, "in_the_perfect_crystal": -2.5}]}, "+1": {"guest": 0.17, "nearest_neighbours": [{"element": "Al", "count": 5, "mean_charge": 2.49, "in_the_perfect_crystal": 2.5}, {"element": "N", "count": 3, "mean_charge": -2.33, "in_the_perfect_crystal": -2.5}]}, "0": {"guest": -0.41, "nearest_neighbours": [{"element": "Al", "count": 3, "mean_charge": 2.48, "in_the_perfect_crystal": 2.5}, {"element": "N", "count": 3, "mean_charge": -2.35, "in_the_perfect_crystal": -2.5}]}, "−2": {"guest": -1.67, "nearest_neighbours": [{"element": "Al", "count": 6, "mean_charge": 2.46, "in_the_perfect_crystal": 2.5}, {"element": "N", "count": 3, "mean_charge": -2.39, "in_the_perfect_crystal": -2.5}]}}}, "second_code": {"method": "Our DFT code repeated the stable states in r²SCAN as single points on VASP's structures and spins, with its own PAW files and its own energies of the elements. It then searched each for a lower electronic state, with the spin free and the atoms held. The structures, the band edges, any change in a larger supercell and any hydrogen-like estimate are taken from the first calculation, so those aren't checked.", "levels_above_valence_band": {"(+2/+1)": {"VASP_eV": 2.02, "dft_eV": 2.07, "difference_as_percent_of_the_gap": 0.9}, "(+1/0)": {"VASP_eV": 2.71, "dft_eV": 2.75, "difference_as_percent_of_the_gap": 0.7}, "(0/−2)": {"VASP_eV": 5.53, "dft_eV": 5.51, "difference_as_percent_of_the_gap": -0.3}}, "formation_energy_from_the_elements_in_mid_gap": {"VASP_eV": 5.35, "dft_eV": 5.38, "difference_as_percent": 0.5}, "search_by_charge": {"+2": "It found no state more than 0.05 eV lower.", "+1": "It found no state more than 0.05 eV lower.", "0": "It found no state more than 0.05 eV lower.", "−2": "It found no state more than 0.05 eV lower."}}, "g0w0": {"method": "Our DFT code ran G₀W₀ from r²SCAN, without spin–orbit coupling, on the host's own cell, with a k-mesh of 5×5×3, and on the defect's closed shells, with the supercell's 64 sites and one k-point. A closed shell's quasiparticle gives the level with the atoms held, and our own code corrects that for the cell's size, taking its charge as a point. VASP's energy of the relaxation that follows is added where an electron leaves, and subtracted where one arrives. A level that takes several electrons at once is the mean of its steps. These levels weren't converged in the cell's size or checked against measurements, and a d or f level can depend strongly on the functional from which G₀W₀ starts.", "host's_gap_eV": 6.4, "levels": {"(+1/0)": {"r²SCAN's_level_as_percent_of_HSE06's_gap": 48, "G₀W₀'s_level_above_its_valence_band_eV": 3.19, "as_percent_of_its_gap": 50, "steps": [{"from_charge": 0, "to_charge": 1, "G₀W₀'s_level_with_the_atoms_held_eV": 2.45, "r²SCAN's_relaxation_energy_eV": 0.7, "change_in_a_larger_supercell_eV": 0.04}]}, "(0/−2)": {"r²SCAN's_level_as_percent_of_HSE06's_gap": 99, "G₀W₀'s_level_above_its_valence_band_eV": 5.91, "as_percent_of_its_gap": 92, "steps": [{"from_charge": 0, "to_charge": -1, "G₀W₀'s_level_with_the_atoms_held_eV": 6.91, "r²SCAN's_relaxation_energy_eV": 0.88, "change_in_a_larger_supercell_eV": -0.04}, {"from_charge": -2, "to_charge": -1, "G₀W₀'s_level_with_the_atoms_held_eV": 4.69, "r²SCAN's_relaxation_energy_eV": 0.96, "change_in_a_larger_supercell_eV": 0.18}]}}}}, "HSE06": {"method": {"name": "HSE06 supercell at one k-point, with the atoms relaxed from where r²SCAN left them after a search in PBEsol, and corrected for its size, with r²SCAN's changes of energy in a larger supercell of 156 atoms", "program": "Our DFT code, after the semilocal runs in VASP 6.6.1, with our own scripts for the search, the relaxations and the size correction", "known_error": "As it's run here, against 9 measured levels of interstitials (all in Si or Ge), this method was 0.13 eV off on average, or 12% of the gap (28% at worst), where guessing mid-gap is 26% off. Any that it didn't find in the gap (2) count as at its edge. That missed our pass mark, since it lacked over a fifth of the levels. It gave no value for 1 more. The tests of the method as it's run here weren't blind: the calculation, and our rules for which values count, were refined after results on those cases had been seen, though nothing was fitted to them."}, "values": {"host_band_gap_eV": 5.6, "stable_charges": [2, 1, 0, -2], "transition_levels": [{"charges": "+2/+1", "above_valence_band_eV": 1.88, "below_conduction_band_eV": 3.72}, {"charges": "+1/0", "above_valence_band_eV": 3.04, "below_conduction_band_eV": 2.56}, {"charges": "0/-2", "above_valence_band_eV": 5.53, "below_conduction_band_eV": 0.07}]}}, "DD-RSH-CAM": {"method": {"name": "DD-RSH-CAM supercell at one k-point, with the atoms relaxed from where r²SCAN left them after a search in PBEsol, and corrected for its size, with r²SCAN's changes of energy in a larger supercell of 156 atoms", "program": "Our DFT code, after the semilocal runs in VASP 6.6.1, with our own scripts for the search, the relaxations and the size correction", "known_error": "As it's run here, against 9 measured levels of interstitials (all in Si or Ge), this method was 0.23 eV off on average, or 20% of the gap (54% at worst), and mostly too high, where guessing mid-gap is 26% off. Any that it didn't find in the gap (2) count as at its edge. That missed our pass mark, since it lacked over a fifth of the levels. It gave no value for 1 more. The tests of the method as it's run here weren't blind: the calculation, and our rules for which values count, were refined after results on those cases had been seen, though nothing was fitted to them."}, "values": {"host_band_gap_eV": 6.4, "stable_charges": [2, 1, 0, -2], "transition_levels": [{"charges": "+2/+1", "above_valence_band_eV": 3.25, "below_conduction_band_eV": 3.14}, {"charges": "+1/0", "above_valence_band_eV": 4.96, "below_conduction_band_eV": 1.44}, {"charges": "0/-2", "above_valence_band_eV": 6.27, "below_conduction_band_eV": 0.12}], "capture_of_a_carrier": {"charge_before": 1, "captures": "hole", "zero_phonon_line_eV": 3.25, "relaxation_energy_eV": 1.06, "mean_phonon_energy_meV": 79, "huang_rhys_factor": 13.4, "classical_barrier_to_nonradiative_capture_eV": 1.14, "emission_peak_if_radiative_eV": 2.19, "emission_width_at_300_K_eV": 0.71}}}}, "formation_energy_from_the_elements_in_mid_gap": {"about": "The guest comes from its element at 0 K, and any atom that it replaces returns to its own, so no compound limits their chemical potentials. The Fermi level is in the middle of HSE06's gap, and each method has its own lowest charge there. The elements have r²SCAN's structures and magnetic orders in each method, but for weak moments and moves worth under 0.05 eV, and any change that r²SCAN found in a larger supercell is added in each. Unless it's noted otherwise, the r²SCAN and rev-vdW-DF2 values are VASP's, shifted by our DFT code's difference from it on single points in r²SCAN. The HSE06 value comes from the same code and supercells as its levels, with no dispersion forces. The rev-vdW-DF2 value comes from single points in VASP on r²SCAN's structures and spins, at each charge within 0.5 eV of the lowest in r²SCAN. HSE06's and rev-vdW-DF2's formation energies haven't been checked against measurements. The charge in mid-gap is 0 in r²SCAN, +1 in HSE06, 0 in rev-vdW-DF2. HSE06's value rests on elemental Ni, and a hybrid is poorly suited to a magnetic metal.", "r²SCAN": {"program": "VASP, shifted towards our DFT code", "charge": 0, "energy_eV": 5.38}, "HSE06": {"program": "our DFT code", "charge": 1, "energy_eV": 4.64, "by_charge_with_fermi_level_at_valence_band_top_eV": {"+2": -0.03, "+1": 1.84, "0": 4.88, "−2": 15.95}}, "rev-vdW-DF2": {"program": "VASP, shifted towards our DFT code", "charge": 0, "energy_eV": 5.15}, "agreement": {"on_the_sign": "they agree", "spread_eV": 0.74, "spread_as_percent_of_the_mean_size": 15}}, "explaining_quantities": {"about": "These are for the first supercell, and the charges that came out stable, except those whose energy is only an estimate. Each functional relaxes from the last one's structure, and stops once it's predicted to gain under 8 meV more (16 in r²SCAN, after its first step), so distances may be a few hundredths of an Å off its own minimum, or still the last one's. One k-point can split bonds that should be equal, by as much as 6% for a soft centre in a narrow gap, and so a splitting of that size doesn't show a real distortion. A guest's move off its site may be false too. Orbitals are Kohn–Sham ones at the supercell's one k-point, which misses the band edges, and count from that functional's own valence-band top with no correction for the cell's charge, so they aren't transition levels. The nearest atoms needn't all be bonded.", "host_band_edges_on_r²SCAN's_structure_with_the_mean_potentials_aligned": {"r²SCAN": {"valence_band_top_eV": 0.0, "conduction_band_bottom_eV": 4.91}, "HSE06": {"valence_band_top_eV": -0.65, "conduction_band_bottom_eV": 4.95}}, "host_static_permittivity_in_r²SCAN_principal_values": [7.8, 7.8, 9.2], "r²SCAN": {"moments_and_shares": "within VASP's atomic spheres", "by_charge": {"+2": {"no_atom_moved_in_this_functional": true, "nearest_atoms_Å": {"N": [2.04, 2.05, 2.05, 2.24, 2.25, 2.25], "Al": [2.22, 2.22, 2.22, 2.52, 2.52, 2.53]}, "largest_move_of_a_host_atom_Å": 0.24, "the_cell's_moment_μB": 2, "moment_on_the_guest_μB": 1.37, "highest_filled_orbital": {"eV": -0.14, "percent_on_the_guest": 32}, "lowest_empty_orbital": {"eV": 2.11, "percent_on_the_guest": 76}}, "+1": {"no_atom_moved_in_this_functional": true, "nearest_atoms_Å": {"N": [1.92, 1.94, 1.95], "Al": [2.26, 2.28, 2.32, 2.33, 2.34, 2.35]}, "largest_move_of_a_host_atom_Å": 0.14, "the_cell's_moment_μB": 1, "moment_on_the_guest_μB": 0.78, "highest_filled_orbital": {"eV": 1.49, "percent_on_the_guest": 78}, "lowest_empty_orbital": {"eV": 2.37, "percent_on_the_guest": 82}}, "0": {"no_atom_moved_in_this_functional": true, "nearest_atoms_Å": {"N": [1.93, 1.94, 1.94], "Al": [2.17, 2.18, 2.19, 2.38, 2.39, 2.4]}, "largest_move_of_a_host_atom_Å": 0.14, "the_cell's_moment_μB": 0, "highest_filled_orbital": {"eV": 2.26, "percent_on_the_guest": 81}, "lowest_empty_orbital": {"eV": 5.37, "percent_on_the_guest": 39}}, "-2": {"nearest_atoms_Å": {"N": [2.01, 2.1, 2.11], "Al": [2.14, 2.14, 2.16, 2.33, 2.33, 2.39]}, "largest_move_of_a_host_atom_Å": 0.88, "the_cell's_moment_μB": 0, "highest_filled_orbital": {"eV": 3.45, "percent_on_the_guest": 39}, "lowest_empty_orbital": {"eV": 5.67, "percent_on_the_guest": 9}}}}, "HSE06": {"moments_and_shares": "Hirshfeld's and Voronoi's, in our DFT code", "by_charge": {"+2": {"nearest_atoms_Å": {"N": [2.04, 2.04, 2.04, 2.22, 2.23, 2.23], "Al": [2.22, 2.22, 2.23, 2.54, 2.54]}, "largest_move_of_a_host_atom_Å": 0.25, "the_cell's_moment_μB": 2, "moment_on_the_guest_μB": 1.48, "highest_filled_orbital": {"eV": -0.23, "percent_on_the_guest": 1}, "lowest_empty_orbital": {"eV": 3.8, "percent_on_the_guest": 69}}, "+1": {"nearest_atoms_Å": {"N": [2.0, 2.0, 2.01, 2.36], "Al": [2.26, 2.26, 2.29, 2.32, 2.39, 2.4]}, "largest_move_of_a_host_atom_Å": 0.18, "the_cell's_moment_μB": 1, "moment_on_the_guest_μB": 0.85, "highest_filled_orbital": {"eV": 1.23, "percent_on_the_guest": 60}, "lowest_empty_orbital": {"eV": 4.91, "percent_on_the_guest": 72}}, "0": {"nearest_atoms_Å": {"N": [1.94, 1.94, 1.95], "Al": [2.16, 2.16, 2.17, 2.39, 2.39, 2.4]}, "largest_move_of_a_host_atom_Å": 0.12, "the_cell's_moment_μB": 0, "highest_filled_orbital": {"eV": 1.87, "percent_on_the_guest": 63}, "lowest_empty_orbital": {"eV": 6.22, "percent_on_the_guest": 19}}, "-2": {"nearest_atoms_Å": {"N": [1.99, 2.09, 2.09], "Al": [2.14, 2.14, 2.19, 2.34, 2.34, 2.39]}, "largest_move_of_a_host_atom_Å": 0.87, "the_cell's_moment_μB": 0, "highest_filled_orbital": {"eV": 3.8, "percent_on_the_guest": 24}, "lowest_empty_orbital": {"eV": 6.39, "percent_on_the_guest": 3}}}}, "DD-RSH-CAM": {"moments_and_shares": "Hirshfeld's and Voronoi's, in our DFT code", "by_charge": {"+2": {"nearest_atoms_Å": {"N": [2.05, 2.05, 2.05, 2.22, 2.22, 2.22], "Al": [2.22, 2.22, 2.23, 2.55, 2.55]}, "largest_move_of_a_host_atom_Å": 0.26, "the_cell's_moment_μB": 2, "moment_on_the_guest_μB": 1.69, "highest_filled_orbital": {"eV": -0.26, "percent_on_the_guest": 0}, "lowest_empty_orbital": {"eV": 6.89, "percent_on_the_guest": 50}}, "+1": {"nearest_atoms_Å": {"N": [2.03, 2.03, 2.03, 2.32, 2.43, 2.47], "Al": [2.23, 2.23, 2.25, 2.37, 2.42, 2.44]}, "largest_move_of_a_host_atom_Å": 0.19, "the_cell's_moment_μB": 1, "moment_on_the_guest_μB": 0.92, "highest_filled_orbital": {"eV": 0.9, "percent_on_the_guest": 51}, "lowest_empty_orbital": {"eV": 7.19, "percent_on_the_guest": 2}}, "0": {"nearest_atoms_Å": {"N": [1.94, 1.95, 1.95], "Al": [2.16, 2.16, 2.17, 2.38, 2.38, 2.38]}, "largest_move_of_a_host_atom_Å": 0.11, "the_cell's_moment_μB": 0, "highest_filled_orbital": {"eV": 1.63, "percent_on_the_guest": 59}, "lowest_empty_orbital": {"eV": 7.28, "percent_on_the_guest": 5}}, "-2": {"nearest_atoms_Å": {"N": [1.99, 2.1, 2.1], "Al": [2.13, 2.13, 2.18, 2.34, 2.35, 2.4]}, "largest_move_of_a_host_atom_Å": 0.88, "the_cell's_moment_μB": 0, "highest_filled_orbital": {"eV": 4.08, "percent_on_the_guest": 23}, "lowest_empty_orbital": {"eV": 7.33, "percent_on_the_guest": 3}}}}}, "structure": {"host": {"relaxed_in": "r²SCAN", "relaxed_by": "our DFT code", "cell": {"a": 3.107, "c": 4.979}, "sites": [["Al", "2b", "1/3", "2/3", 0], ["N", "2b", "1/3", "2/3", 0.3816]], "starting_structure": "a measured one from the Crystallography Open Database"}, "defect_in_r²SCAN": {"supercell_vectors_Å": [[7.768, 2.691, -4.979], [-1.554, 8.072, -4.979], [7.768, 2.691, 4.979]], "the_16_nearest_atoms_from_the_guest_by_charge_Å": {"+2": [["N", 1.53, -0.88, 1.02], ["N", -1.54, -0.88, 1.02], ["N", -0.01, 1.78, 1.02], ["Al", 0.0, 1.99, -0.98], ["Al", -1.72, -0.99, -0.98], ["Al", 1.73, -1.0, -0.98], ["N", -1.51, 0.87, -1.4], ["N", 0.0, -1.75, -1.4], ["N", 1.52, 0.88, -1.4], ["Al", -0.01, -1.86, 1.7], ["Al", 1.6, 0.94, 1.7], ["Al", -1.62, 0.94, 1.71], ["Al", -3.11, 1.79, -0.83], ["Al", -0.01, -3.59, -0.84], ["Al", 3.11, 1.8, -0.84], ["N", -0.01, -3.59, 1.04]], "+1": [["N", 1.6, -0.89, 0.59], ["N", -1.64, -0.86, 0.59], ["N", -0.05, 1.86, 0.6], ["Al", -0.03, -1.86, 1.28], ["Al", 1.61, 0.99, 1.27], ["Al", 1.62, -0.9, -1.4], ["Al", -1.69, 0.99, 1.27], ["Al", -1.67, -0.86, -1.4], ["Al", -0.05, 1.89, -1.4], ["N", -0.03, -1.74, -1.88], ["N", 1.53, 0.94, -1.9], ["N", -1.62, 0.96, -1.93], ["N", -0.03, -1.75, 3.13], ["N", 1.52, 0.94, 3.13], ["N", -0.04, -3.57, 0.6], ["N", -1.6, 0.95, 3.13]], "0": [["N", 1.64, -0.94, 0.4], ["N", -1.65, -0.93, 0.4], ["N", -0.02, 1.9, 0.4], ["Al", -0.01, -1.9, 1.05], ["Al", 1.65, 0.96, 1.04], ["Al", -1.66, 0.96, 1.04], ["Al", 1.57, -0.9, -1.56], ["Al", -1.58, -0.89, -1.56], ["Al", -0.01, 1.82, -1.56], ["N", -0.01, -1.81, -2.15], ["N", 1.57, 0.92, -2.15], ["N", -1.59, 0.92, -2.15], ["N", -0.01, -1.8, 2.91], ["N", 1.56, 0.92, 2.91], ["N", -1.58, 0.92, 2.91], ["N", -0.01, -3.62, 0.37]], "-2": [["N", -1.33, 0.77, 1.3], ["N", 0.28, -2.02, 0.52], ["N", 1.89, 0.77, 0.52], ["Al", -1.37, -1.13, 1.19], ["Al", 0.3, 1.75, 1.18], ["Al", -1.08, 0.63, -1.77], ["Al", 0.26, -1.78, -1.48], ["Al", 1.67, 0.67, -1.48], ["Al", 1.86, -1.07, 1.05], ["N", -1.33, -1.18, -2.36], ["N", 0.36, 1.75, -2.36], ["N", 1.94, -1.12, -2.16], ["N", -2.84, -1.98, 0.43], ["N", 0.3, 3.46, 0.43], ["Al", -2.88, 1.67, 1.15], ["N", -1.29, -1.2, 3.06]]}}}, "notes": {"on all the methods": ["Charges from +4 to −2 were calculated, in a supercell of 64 atoms whose images lie 9.6 Å apart. There, at one mean-value k-point, away from Γ, VASP relaxed 107 defect structures with PBEsol, and then, with r²SCAN, the best at each charge that the defect held. A relaxation stops, often at its first step in the second functional, once it is predicted to gain under 4 meV more in the first or 8 meV in the second (16 after its first step), and that gain is counted. One that runs out of steps may have up to 50 meV left. The size correction (after Kumagai and Oba) uses a static permittivity of 7.8 to 9.2 by axis. Of the structures in PBEsol, 64 began from random places, at charges of +3, +2, +1, 0, −1 and −2. Where PBEsol left other forms near the best there, the lowest few were relaxed in r²SCAN too. Last, six in PBEsol began from the best structure of a nearby charge. That stage, with its finds carried to nearby charges, lowered the first supercell's own state by 0.12 eV at +4, 0.09 eV at +3 and 0.72 eV at −2. Since the first supercell's size can decide between close structures, one more of them, at a charge of +1, was relaxed in r²SCAN in a larger one too. No clearly lower state came of that.", "Only its likeliest places and some random ones were calculated, so a lower one may have been missed.", "A guest that takes a host atom's site, and leaves that atom between the others, can count as this defect too, but the search often misses such forms. The values aren't compared with those of the two as separate defects, which may cost less.", "Only the nearest neighbours are listed, so longer bonds may be left out.", "Every value leaves out spin–orbit coupling, which in r²SCAN hardly changes the host's gap.", "The host was relaxed with its symmetry kept. On a coarser k-mesh that both codes took, VASP's gap with the supercell's PAW files differs from our DFT code's in HSE06 by −0.013 eV (−0.2%), and in DD-RSH-CAM by −0.056 eV (−0.9%). The conduction-band bottom is set by our DFT code's gap, so depths below it from VASP's cells would change by as much against VASP's own.", "DD-RSH-CAM's share of exact exchange comes from the electronic permittivity in r²SCAN, and wasn't made self-consistent. Fitted to the screening in the random-phase approximation on r²SCAN's bands, its inverse range is 1.43 Å⁻¹.", "The search can still miss a lower structure. In 91 settled defects of a random sample, twelve further random starting structures at each charge that they held lowered the least energy at some Fermi level by over 0.1 eV in 11, in r²SCAN's first supercell. The median of those falls was 0.4 eV (17% of the gap), and the largest 1.9 eV. Counting unstable charges too, 27 of 424 states fell by over 0.1 eV. This record's values include no such further random structures.", "At a charge of +4 and +3, the stage with random starts replaced the search's earlier state, for a gain of under 0.5 eV. That earlier state didn't go on to any larger supercell or hybrid, where it could be the lower. ", "To scale any error here, 0.1 eV is 1.8% of this crystal's gap in HSE06. The tests and other runs of ours that the methods' notes cite mostly used earlier builds of the programs."], "on r²SCAN": ["Aligned by the mean electrostatic potential, HSE06's valence-band top lies 0.65 eV below r²SCAN's, and its conduction-band bottom 0.04 eV above r²SCAN's, whose gap is 4.91 eV with the supercell's settings. Unless it is said below, a deep level stays put while those edges move, so its depth changes by that edge's shift.", "With r²SCAN, VASP also relaxed the states that are stable or nearly so in a larger supercell, of 156 atoms whose images lie 12.3 Å apart, and corrected them likewise. That changed their energies by −0.09 eV at +2, −0.07 eV at +1, −0.03 eV at 0, −0.07 eV at −1 and +0.11 eV at −2. One more state was run in that cell, but at a charge of +3, not every run there finished and came to rest, so its energy is less sure. The results include those changes, while the structures and the relaxation that follows a capture are the first cell's. Any other charge takes the change of the nearest one that was repeated. Counting from the valence-band top, the first cell alone gave (+2/+1) at 2.00 eV; (+1/0) at 2.67 eV; (0/−2) at 5.46 eV.", "The level (0/−2) takes more than one electron at once, but there the charge −1 lies 0.02 eV higher, so near that a negative U isn't shown.", "At a charge of +2, with two unpaired electrons and 73% of the atoms' spin on one Ni, it has 6 N at 2.04 to 2.25 Å and 3 Al at 2.22 Å. At a charge of +1, with one unpaired electron and 81% of the atoms' spin on one Ni, it has 3 N at 1.92 to 1.95 Å and 5 Al at 2.26 to 2.34 Å. At a charge of 0, it has 3 N at 1.93 Å and 3 Al at 2.18 Å. At a charge of −2, it has 3 N at 2.01 to 2.11 Å and 6 Al at 2.14 to 2.39 Å, and one N atom has moved 0.9 Å off its site.", "At a charge of +1 the defect can capture an electron from the conduction-band bottom, which frees 2.89 eV. The atoms then move, by 2.0 amu^½ Å in mass-weighted distance, and give 0.83 eV to phonons, so the emission peaks at 2.05 eV. Of that relaxation, 0.26 eV is the correction for the cell's size, mostly for the ions' polarisation beyond it. The motion and its forces are only those within the cell. By the forces that set off that motion, the phonons' mean energy is 73 meV, and so the Huang–Rhys factor is 11. That makes the band 0.58 eV wide at half its height in the cold, and 0.62 eV at 300 K. The two states' parabolas cross 1.3 eV up, which is the classical barrier to capture without light. Any error in HSE06's gap passes into these energies. Stiff modes rule the phonons' mean energy, so the Huang–Rhys factor is a lower bound. This isn't the light of a transition within Ni's own d or f shells, which wasn't calculated. In our tests of an earlier version of this method in GaN, emission peaks were 0.15 to 0.9 eV too low, or 4 to 26% of its gap.", "Where Ni has a partly filled d or f shell, its levels are less sure, since r²SCAN misplaces such a shell. That near the conduction-band bottom, and at so high a charge, (0/−2) may not lie in the gap at all, given the error of the correction for the cell's size.", "With the Fermi level at the valence-band top, the formation energy is 1.67 eV at a charge of +4. By these runs that charge is never stable, and in a larger cell the defect may not keep it.", "The size correction reaches 2.9 eV in the first supercell, so the energy at a charge of +3 and +2 is less sure. HSE06 often makes so wide a gap too narrow, by a few tenths of an eV or, in the widest, by over 2 eV, so levels may lie further from one edge or both than is given, and one just inside the true gap may be missed. The edges' error also passes into the formation energies of charged states, and of those with a shallow or localised carrier.", "The chemical potentials rest on energies at 0 K in r²SCAN, by our DFT code, of the elements, the host and any competing phases, each relaxed within its symmetry and searched for lower magnetic states in small cells. Those phases were picked from lists of known and predicted crystals by earlier calculations and learned potentials' estimates, so one may have been missed. Unmeasured cells that seem to be only the host with a little of the guest weren't counted."], "on HSE06": ["Our DFT code then relaxed the perfect cell and seven of the defect's structures in HSE06, on the same lattice. The perfect cell's atoms hardly moved. The valence-band top and the gap of 5.60 eV are HSE06's by our DFT code for the crystal's own cell, whose atoms were relaxed likewise, but on a k-mesh and with its symmetry kept. That hardly changed the gap.", "At each structure's end our DFT code searched for a lower electronic state, with the net spin free. The atoms were held in that search, so it can miss a state that is lower only once they have moved. For the states that count it found none more than 0.03 eV lower.", "With r²SCAN, VASP also relaxed the states that are stable or nearly so in a larger supercell, of 156 atoms whose images lie 12.3 Å apart, and corrected them likewise. That changed their energies by −0.09 eV at +2, −0.07 eV at +1, −0.03 eV at 0, −0.07 eV at −1 and +0.11 eV at −2. One more state was run in that cell, but at a charge of +3, not every run there finished and came to rest, so its energy is less sure. HSE06 wasn't run in that cell, and its energies at those charges are given the same changes. Any other charge takes the change of the nearest one that was repeated.", "It takes more than one electron at once (negative U), and there the charge −1 lies 0.10 eV higher.", "Counting from the valence-band top, the study from r²SCAN's energies, in the same gap, has (+2/+1) at 2.02 eV; (+1/0) at 2.71 eV; (0/−2) at 5.53 eV.", "At a charge of +2, with two unpaired electrons and 74% of the atoms' spin on one Ni, it has 6 N at 2.04 to 2.23 Å and 3 Al at 2.22 Å. At a charge of +1, with one unpaired electron and 85% of the atoms' spin on one Ni, it has 4 N at 2.00 to 2.36 Å and 6 Al at 2.26 to 2.40 Å. At a charge of 0, it has 3 N at 1.94 Å and 3 Al at 2.16 Å. At a charge of −2, it has 3 N at 1.99 to 2.09 Å and 6 Al at 2.14 to 2.39 Å, and one N atom has moved 0.9 Å off its site.", "The defect's own relaxation in HSE06 gained 0.04 eV at +4, 0.02 eV at +3, 0.01 eV at +2, 0.06 eV at +1, 0.01 eV at 0, 0.01 eV at −1 and 0.01 eV at −2.", "Of that relaxation, 0.27 eV is the correction for the cell's size, mostly for the ions' polarisation beyond it. The motion and its forces are only those within the cell. By the forces that set off that motion, the phonons' mean energy is 77 meV, and so the Huang–Rhys factor is 12. That makes the band 0.64 eV wide at half its height in the cold, and 0.67 eV at 300 K. The two states' parabolas cross 1.1 eV up, which is the classical barrier to capture without light. Any error in HSE06's gap passes into these energies. Stiff modes rule the phonons' mean energy, so the Huang–Rhys factor is a lower bound. This isn't the light of a transition within Ni's own d or f shells, which wasn't calculated. This hybrid's light, as it's calculated here, wasn't checked against measurement.", "Where Ni has a partly filled d or f shell, its levels are less sure, since its starting structures and spins come from semilocal functionals, and a hybrid too can misplace such a shell. That near the conduction-band bottom, and at so high a charge, (0/−2) may not lie in the gap at all, given the error of the correction for the cell's size.", "HSE06 often makes so wide a gap too narrow, by a few tenths of an eV or, in the widest, by over 2 eV, so levels may lie further from one edge or both than is given, and one just inside the true gap may be missed."], "on DD-RSH-CAM": ["Our DFT code then relaxed the perfect cell and seven of the defect's structures in DD-RSH-CAM, on the same lattice. The perfect cell's atoms hardly moved. The valence-band top and the gap of 6.40 eV are DD-RSH-CAM's by our DFT code for the crystal's own cell, whose atoms were relaxed likewise, but on a k-mesh and with its symmetry kept. That hardly changed the gap. DD-RSH-CAM's share of exact exchange falls from 100% at short range to 24% at long range, which is the inverse of the crystal's electronic permittivity, and is half way between at 0.3 Å.", "At each structure's end our DFT code searched for a lower electronic state, with the net spin free. The atoms were held in that search, so it can miss a state that is lower only once they have moved. At a charge of +4 the state that counts is that search's, with opposed moments and no net spin, and lies 0.90 eV below the state with no net spin from which the search began, which is part of its gain on relaxing.", "With r²SCAN, VASP also relaxed the states that are stable or nearly so in a larger supercell, of 156 atoms whose images lie 12.3 Å apart, and corrected them likewise. That changed their energies by −0.09 eV at +2, −0.07 eV at +1, −0.03 eV at 0, −0.07 eV at −1 and +0.11 eV at −2. One more state was run in that cell, but at a charge of +3, not every run there finished and came to rest, so its energy is less sure. DD-RSH-CAM wasn't run in that cell, and its energies at those charges are given the same changes. Any other charge takes the change of the nearest one that was repeated.", "As the Fermi level rises through the gap, the defect's charge goes from +2 to +1, then 0, then −2. (+2/+1) lies 3.25 eV above the valence-band top and 3.14 eV below the conduction-band bottom. (+1/0) lies 4.96 eV above the valence-band top and 1.44 eV below the conduction-band bottom. (0/−2) lies 6.27 eV above the valence-band top and 0.12 eV below the conduction-band bottom. It takes more than one electron at once (negative U), and there the charge −1 lies 0.14 eV higher.", "Counting from the valence-band top, the study from r²SCAN's energies, in HSE06's gap of 5.6 eV, has (+2/+1) at 2.02 eV; (+1/0) at 2.71 eV; (0/−2) at 5.53 eV. That puts (+2/+1) 3.58 eV, (+1/0) 2.89 eV and (0/−2) 0.07 eV below HSE06's conduction-band bottom.", "At a charge of +2, with two unpaired electrons and 84% of the atoms' spin on one Ni, it has 6 N at 2.05 to 2.22 Å and 3 Al at 2.23 Å. At a charge of +1, with one unpaired electron and 91% of the atoms' spin on one Ni, it has 6 N at 2.03 to 2.47 Å and 6 Al at 2.23 to 2.44 Å. At a charge of 0, it has 3 N at 1.95 Å and 3 Al at 2.16 Å. At a charge of −2, it has 3 N at 1.99 to 2.10 Å and 6 Al at 2.13 to 2.40 Å, and one N atom has moved 0.9 Å off its site.", "In DD-RSH-CAM some of the charge is in a band at a charge of +3, so that state is left out.", "The defect's own relaxation in DD-RSH-CAM gained 1.01 eV at +4, 0.03 eV at +2, 0.15 eV at +1, 0.03 eV at 0, 0.01 eV at −1 and 0.02 eV at −2.", "At a charge of +1 the defect can capture a hole from the valence-band top, which frees 3.25 eV. The atoms then move, by 2.0 amu^½ Å in mass-weighted distance, and give 1.06 eV to phonons, so the emission peaks at 2.19 eV. Of that relaxation, 0.27 eV is the correction for the cell's size, mostly for the ions' polarisation beyond it. The motion and its forces are only those within the cell. By the forces that set off that motion, the phonons' mean energy is 79 meV, and so the Huang–Rhys factor is 13. That makes the band 0.68 eV wide at half its height in the cold, and 0.71 eV at 300 K. The two states' parabolas cross 1.1 eV up, which is the classical barrier to capture without light. Any error in DD-RSH-CAM's gap passes into these energies. Stiff modes rule the phonons' mean energy, so the Huang–Rhys factor is a lower bound. This isn't the light of a transition within Ni's own d or f shells, which wasn't calculated. This hybrid's light, as it's calculated here, wasn't checked against measurement.", "Where Ni has a partly filled d or f shell, its levels are less sure, since its starting structures and spins come from semilocal functionals, and a hybrid too can misplace such a shell. That near the conduction-band bottom, and at so high a charge, (0/−2) may not lie in the gap at all, given the error of the correction for the cell's size."]}, "run_times": ["HSE06 single point, with a search for lower states, in our DFT code (64 atoms): 76 s on 8 vCPUs (AMD EPYC).", "HSE06 relaxation, with a search for lower states, in our DFT code (64 atoms): 37 s on 8 vCPUs (AMD EPYC).", "HSE06 band edges of the host in our DFT code, 2 runs (4 atoms): 5 to 7 s each on 16 vCPUs (AMD EPYC, Intel Xeon).", "HSE06 relaxation of the host's own cell in our DFT code (4 atoms): 16 s on 8 vCPUs (Intel Xeon).", "HSE06 relaxation, with a search for lower states, in our DFT code, 7 runs (65 atoms): 12 to 19 s each on one H200.", "DD-RSH-CAM single point, with a search for lower states, in our DFT code (64 atoms): 127 s on 8 vCPUs (AMD EPYC).", "DD-RSH-CAM relaxation, with a search for lower states, in our DFT code (64 atoms): 60 s on 8 vCPUs (AMD EPYC).", "DD-RSH-CAM band edges of the host in our DFT code (4 atoms): 6 s on 16 vCPUs (AMD EPYC).", "DD-RSH-CAM relaxation of the host's own cell in our DFT code (4 atoms): 20 s on 8 vCPUs (Intel Xeon).", "DD-RSH-CAM relaxation, with a search for lower states, in our DFT code, 7 runs (65 atoms): 21 to 49 s each on one H200.", "HSE06 single point, with a search for lower states, in our DFT code (65 atoms): 15 s on one H200.", "DD-RSH-CAM single point, with a search for lower states, in our DFT code (65 atoms): 23 s on one H200.", "HSE06 single point of a reference in our DFT code (1 atoms): 205 s on 8 vCPUs (Intel Xeon).", "r²SCAN single point, with a search for lower states, in our DFT code, 5 runs (64 to 65 atoms): 20 to 62 s each on 8 vCPUs (AMD EPYC, Intel Xeon).", "r²SCAN single point of a reference in our DFT code (1 atoms): 12 s on 8 vCPUs (Intel Xeon).", "G₀W₀ of the host in our DFT code (4 atoms): 4 s on 16 vCPUs (AMD EPYC).", "G₀W₀ of a doped supercell in our DFT code, 2 runs (65 atoms): 44 to 57 s each on 16 vCPUs (AMD EPYC)."]}